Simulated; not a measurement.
{"series": "The residual resistivity of Al8Mo3 (space group C2/m) as it loses its order", "what_changes": "the long-range chemical order, and lastly the lattice", "about": "These values are gathered from the members' own records, and the series may have further members that aren't given here. A pair of members is compared in the methods that have both. The methods disagree on it if two put it in opposite orders, each by more than any stated margin, and it's otherwise too close to tell if one is within that margin. Signs are counted likewise. A percentage is null where the mean size is within the margin. Agreement between methods doesn't show that they're right.", "quantities": [{"quantity": "the residual resistivity, in µΩ·cm", "methods_and_checks": [{"for": ["an order of 0.75", "an order of 0.01"], "about": "The Kubo–Greenwood formula on plane-wave DFT in VASP, with our own extrapolation from an added scattering rate η to none, in three random supercells of about 200 sites, with their atoms at rest after relaxations by a learned potential and then PBEsol. The cells' scatter leaves a value unsure by several per cent or more, in all the methods alike, so close members' order is unsure. We didn't calculate whether a crystal would hold so much disorder. We compared about 680 of our results with about 3 defects for each 100 sites, in PBEsol, with the dilute limit by another method and program, which they needn't match exactly. In hosts with ample carriers, about 530 defects with no spin gave a median of 0.99 times that limit, with four fifths between 0.78 and 1.22 times, and all between 0.3 and 2.5. Another 70 weak scatterers, whose limit is under 5 µΩ·cm, gave 0.8 to 2.3 times, and 34 that were run with spin 0.2 to 1.9. In semimetals and other hosts with few carriers, 46 gave 0.1 to 3.3 times. That leaves out the cases that we call unresolved and ten whose guests lay in another place, and no larger amount was compared. The functionals share these errors, so their spread is no bound on them. This method narrowly passed its lab check on crystals. r²SCAN (or PBEsol, for three with moments) was off by a factor of 1.32 on average, where our limit for passing is 1.35, against the measured residual resistivities of 21 crystals with 2 to 26% of vacancies or solutes. It gave 0.6 to 1.3 times the measured value, but 3.5 times for one nitride whose perfect crystal is unstable. It put in the right order all ten pairs that differ only in amount, and whose measured values differ by over 20%. None had interstitials or exchanged atoms, and none was of NiAl, TiN, Ru, Mo, Rh or Ir."}, {"for": ["amorphous"], "about": "The Kubo–Greenwood formula on plane-wave DFT in VASP, with our own extrapolation from an added scattering rate η to none, in three glasses of about 140 atoms that a learned potential quenched, with their atoms at rest after relaxations by a learned potential and then PBEsol. The cells' scatter leaves a value unsure by several per cent or more, in all the methods alike, so close members' order is unsure. We haven't tested the size of the glass's cell, or the speed of its quench. This method missed its lab check on glasses. r²SCAN (or PBEsol, for one with moments) was off by a factor of 1.5 on average, where our limit for passing is 1.35, against the measured resistivities of 14 amorphous alloys of transition metals with Si, Al or N. It was too low for 12 of them, and sevenfold too low for the richest in Si. It also put two of Ti with Si in the wrong order, among three pairs that differ only in composition. All were of two elements, only one had N, and none had Cu, Ru, Rh, Ir, B, C, O or two transition metals."}], "members": [{"member": "an order of 0.75", "note": "Above about 300 µΩ·cm, localisation and the functionals' too small gaps matter, so the true value may be far higher. The perfect crystal should give zero, but gives 700 µΩ·cm in r²SCAN, 860 µΩ·cm in PBEsol and 860 µΩ·cm in LDA, as the fit can take low transitions between a crystal's own bands for scattering. But these cells' spectrum in PBEsol is flat on average up to 0.3 eV, and each method's value is within 10% of what its lowest 0.05 eV gives with no fit, so the fit probably doesn't err so here. The perfect crystal has few or slow carriers, which so few k-points sample poorly, so with few or weak defects the value may be off severalfold. A cell changed its shape by 4%, which a film's surroundings might not allow.", "r²SCAN": 429.0, "PBEsol": 390.0, "LDA": 385.0}, {"member": "an order of 0.01", "note": "A cell changed its shape by 8%, which a film's surroundings might not allow. So it may no longer have the named structure.", "r²SCAN": 148.0, "PBEsol": 143.0, "LDA": 142.0}, {"member": "amorphous", "r²SCAN": 292.0, "PBEsol": 274.0, "LDA": 272.0}], "agreement": {"margin": 2.0, "all methods": {"on_each_member's_sign": {"agree": 3, "disagree": 0}, "on_each_pair's_order": {"agree": 3, "disagree": 0}}, "PBEsol against r²SCAN": {"on_each_member's_sign": {"agree": 3, "disagree": 0}, "on_each_pair's_order": {"agree": 3, "disagree": 0}, "mean_difference": -20.7, "mean_absolute_difference_as_percent_of_the_mean_size": 7.1, "mean_absolute_difference_in_changes_between_members_as_percent_of_their_mean_size": 12.1}, "LDA against r²SCAN": {"on_each_member's_sign": {"agree": 3, "disagree": 0}, "on_each_pair's_order": {"agree": 3, "disagree": 0}, "mean_difference": -23.3, "mean_absolute_difference_as_percent_of_the_mean_size": 8.1, "mean_absolute_difference_in_changes_between_members_as_percent_of_their_mean_size": 13.5}}}]}